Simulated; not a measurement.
{"formula": "Y2ZnGa", "space_group": "P4/mmm", "property": "Bader charges", "method": {"name": "r²SCAN, with Bader's analysis of the density", "program": "our DFT code", "known_error": "In our tests on over 100 crystals, our DFT code's and VASP's mean charges of an element differed by 0.01 e in the median, and by about 0.3 e at most, in perchlorates, where our DFT code's match a calculation with all the electrons."}, "notes": ["A Bader charge is not an oxidation state: in a salt it's usually smaller, and in an alloy it also counts how the atoms share the space.", "Our own script averages the atoms' charges, and gives any maximum of the density on a bond between two like atoms of a non-metal or metalloid to those atoms.", "Electrons between the atoms, as in an electride, count as an atom's unless the density has a maximum there."], "caution": "The crystal's structure or ground state is in some doubt; see the notes after the results.", "values": {"mean_charges_e": {"Y": 1.47, "Zn": -1.32, "Ga": -1.62}, "mean_basin_volumes_Å3": {"Y": 17.4, "Zn": 26.4, "Ga": 29.4}}, "structure": {"cell": {"a": 5.04, "c": 3.566}, "sites": [["Y", "2e", 0, 0.5, 0.5], ["Zn", "1a", 0, 0, 0], ["Ga", "1c", 0.5, 0.5, 0]], "relaxed_in": "r²SCAN", "starting_structure": "a calculated one from the Alexandria database"}, "ground_state": {"method": "r²SCAN", "program": "our DFT code", "energy_above_hull_meV_per_atom": 39, "magnetic_order": "none"}, "notes_on_the_results": {"notes": ["The remaining notes are on the crystal's structure and ground state.", "Another structure of this formula, one from the Materials Project in space group Fm-3m, lies 9 meV per atom below the crystal."]}, "run_times": {"this_property": ["Our DFT code, r²SCAN single point with Bader charges (4 atoms, 2,420 k-points): 34 s on 4 vCPUs (Intel Xeon)."]}}